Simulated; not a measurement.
{"formula": "Sr2MgZn3", "space_group": "Fmmm", "property": "orbital make-up of the electronic states", "method": {"name": "r²SCAN, with Löwdin's projections of the states", "program": "our DFT code", "known_error": "In our tests on 61 crystals, our DFT code and VASP agreed within 0.05 eV on a centre and 1 point on a share nine times in ten, but another choice of orbitals often changes a share by 10 to 60% of itself, and typically moves a centre by 0.1 eV, or by 0.3 for an early metal's d and 0.7 for a metal's p."}, "notes": ["Our DFT code projects the states on free atoms' orbitals, made orthogonal by Löwdin's method, and our own script averages over energy, so counts and shares are approximate.", "A shell's centre is the mean energy of the middle 80% of its filled states, over all its element's atoms, and its marks are the means around their 10% and 90% points. Its count includes its share of the bonds, so a formally empty shell has one too.", "In our tests against measurement (in arXiv:1505.05245 and arXiv:2007.11150), r²SCAN put the d states of Zn and Cd 1.6 to 3.2 eV too high.", "Energies are from the Fermi level, and states are counted down to −17 eV. A shell may have gaps between its marks, so its centre is a mean and needn't be a level. Weight in a distant band can pull a mark far out, and the centre too.", "Densities of states are of both spins, and are converged to about 5%, except beside narrow peaks and in dips. Those at the Fermi level are averaged over about 0.1 eV, so beside a steep edge they take in its tail.", "The empty d shell of Sr is projected on for the shares, and not for the counts.", "The d shell of Sr is wide enough to take in part of the neighbours' states, so its weight at the Fermi level can be too high."], "caution": "Some of these results are doubtful; see the notes after them.", "values": {"filled_shells": {"Zn 3d": {"electrons_per_atom": 10.0, "centre_eV": -7.29, "lower_mark_eV": -7.6, "upper_mark_eV": -7.0}}, "states_at_the_fermi_level_per_eV_per_atom": 0.74, "mean_states_per_eV_per_atom_in_ranges_from_the_fermi_level": {"−1.5 to 0 eV": 0.5, "−0.3 to 0 eV": 0.63, "0 to 0.3 eV": 0.77, "0 to 1.5 eV": 0.63}, "shares_at_the_fermi_level_percent": {"Sr 4d": 49, "the rest": 50}, "states_at_the_fermi_level_per_eV_per_atom_of_its_element": {"Sr 4d": 1.1, "Zn 3d": 0.006}}, "structure": {"cell": {"a": 8.655, "b": 9.333, "c": 16.123}, "sites": [["Sr", "8f", 0.25, 0.25, 0.25], ["Sr", "8g", 0.2481, 0, 0], ["Mg", "8i", 0, 0, 0.3333], ["Zn", "8i", 0, 0, 0.1604], ["Zn", "16m", 0, 0.2404, 0.0803]], "relaxed_in": "r²SCAN", "starting_structure": "a calculated one from the Alexandria database"}, "ground_state": {"method": "r²SCAN", "program": "our DFT code", "energy_above_hull_meV_per_atom": 58, "magnetic_order": "none"}, "notes_on_the_results": {"notes": ["Within 1.5 eV of the Fermi level the density of states, per eV and atom and averaged over about 0.1 eV, is highest (0.80) at +0.05 eV. Within 1.5 eV of the Fermi level it is lowest (0.23) at the lower end of that range.", "The rest of the states lies in shells that aren't named, such as most elements' outer s, or in no orbital, as between the atoms. At the Fermi level it is so large that the named shells are a poor description. Most metals' empty p shells aren't projected on, so their neighbours' counts and shares take in part of that weight."]}, "run_times": {"this_property": ["Our DFT code, r²SCAN single point with density of states, 2 runs (12 atoms, 6×6×6 k-mesh, 11×11×11 k-mesh for the density of states): 33 to 37 s each on 16 vCPUs (AMD EPYC).", "Of these, the runs added for the analysis of the shells (methods run: r²SCAN) used 9.9 vCPU-minutes.", "Of these, the runs added for the analysis of the Fermi level (methods run: r²SCAN) used 8.8 vCPU-minutes.", "A calculation may also rest on runs that weren't added for it."]}}